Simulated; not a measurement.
{"formula": "La8RuGe2", "space_group": "C2/m", "property": "magnetic ground state among collinear orders", "method": {"name": "r²SCAN", "program": "dft", "known_error": "On metals with no moment on V to Ni or in an f shell in our tests, it told rightly whether a magnet has a net moment or is an antiferromagnet in 4 of 7, gave moments to 7 of 18 that have no magnetic order, and made weak magnets' moments several times too large. Its competing phases and elements may have used any of our builds. Put on one zero, their energies agreed within 0.13 meV per atom in nine of ten, but about one magnetic run in fifty ended in another state."}, "notes": ["The moments are spins alone, and a site's is that within a sphere whose radius is about 0.4 of its atom's shortest bond.", "A label such as La1 counts that element's sites, in the structure's order."], "caution": "Some of these results are doubtful; see the notes after them.", "structure": {"cell": {"a": 18.679, "b": 4.497, "c": 8.302, "beta": 98}, "sites": [["La", "4i", 0.0935, 0, 0.5021], ["La", "4i", 0.155, 0, 0.0015], ["La", "4i", 0.2836, 0, 0.6485], ["La", "4i", 0.4947, 0, 0.2119], ["Ru", "2a", 0, 0, 0], ["Ge", "4i", 0.3225, 0, 0.2636]], "relaxed_in": "r²SCAN", "starting_structure": "a calculated one from the Alexandria database"}, "values": {"magnetic_order": "antiferromagnetic", "kind_of_order_is_decided_in_this_method": false, "net_moment_μB_per_formula_unit": 0.0, "site_moments_μB": {"La1": [0.09, -0.09], "La2": [0.15, -0.15], "La3": [0.22, -0.22], "La4": [0.05, -0.05]}, "list_of_orders": [{"order": "parallel spins", "energy_meV_per_magnetic_atom": -3.3}, {"order": "the ground state's order", "energy_meV_per_magnetic_atom": -0.9}, {"order": "spins opposed in none of the La3–La3 pairs at 3.44 Å, all of the La1–La3 pairs at 3.58 Å and all of the La3–La3 pairs at 6.38 Å", "energy_meV_per_magnetic_atom": 5.9}, {"order": "spins opposed in all of the La3–La3 pairs at 3.44 Å, none of the La1–La3 pairs at 3.58 Å and all of the La3–La3 pairs at 6.38 Å", "energy_meV_per_magnetic_atom": 7.0}]}, "ground_state": {"method": "r²SCAN", "program": "dft", "energy_above_hull_meV_per_atom": 94}, "notes_on_the_results": {"notes": ["A second start reached a lower form with another magnetic state, so the kind of order isn't decided.", "By their coarse meshes of k-points, the list's energies can be several meV off.", "Started from a learned potential's guess instead, DFT relaxes the crystal into another form, with space group C2/m and 33.43 Å³ per atom, which is 25 meV per atom lower, and which the energy above the hull doesn't count. That form is ferromagnetic, with moments of up to 0.14 μB within atomic spheres.", "The magnetic order is undecided, since the lowest states are too close to rank with confidence. One of them has a net moment of 1.7 μB per formula unit, and the values are for another. Spins are parallel out to 5.57 Å, and opposed in all of the La2–La2 pairs at 5.79 Å and in none of the La2–La3 pairs at 6.05 Å. DFT often gives a metal weak moments that the real one lacks, so this one's may not be real.", "This is the lowest state found from 12 collinear starts. The list's distances and energies, per magnetic atom, are from rougher runs with fewer k-points, on the structure relaxed from parallel spins. With the full k-points, and relaxed only where that promised a gain, this state lies 1.7 meV per magnetic atom below parallel spins. The list leaves out further states, from +9.0 up. The atoms that count as magnetic here are half of the La."]}}